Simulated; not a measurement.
{"material": "NiAl(110) on Ti-ended Ti₂SC(0001) (211 MAX structure)", "family": "metal films on conducting carbides and nitrides", "design": {"metal": "NiAl(110)", "substrate": "Ti2SC(0001):Ti"}, "interface": "NiAl(110) on Ti-ended Ti₂SC(0001) (211 MAX structure)", "metal_structure": "caesium chloride", "model": "A clean film on a clean face, at 0 K. It is strained to a common cell with at least six of its atoms to a layer, and never to a smaller one or a multiple of that, even where the two lattices match, so it usually meets the face at many different sites. The work of adhesion is the work to part them, or twice the metal's surface energy if that is less. The contact angle follows from it by the Young–Dupré equation.", "method": "r²SCAN+rVV10 with PAW at 450 eV, in the DFT code. The learned potential PET-MAD searched for the face's reconstruction and the film's placing, and DFT relaxed the lowest that it found, with the ceramic's lower half held and the film's outer layers rigid. There is no dipole correction. Each material's crystal and surface energy, and an insulator's band edges, were calculated once beforehand, and aren't among this design's timed runs.", "check_against_measurements": {"summary": "The work of adhesion was compared with published wetting, mostly read at second hand (Samsonov 1980, Xiao 1996, Nicholas 1998, Frage 2002, and others). Nearly all is of liquid drops, whose works were divided by 0.78, the median ratio of the liquids' measured tensions to the calculated surface energies. Only six pairs on these crystals were scored, too few for a verdict. Changes between Ag, Cu, Co and Ni on TiN were 0.89 J/m² off, against 1.68 for predicting none. The one change of substrate was 2.7 J/m² off, against a single doubtful angle for Co on ZrN, so the least change is supported only for a change of metal. On TiN and TiC, Ag, Cu, Co and Sn came out 0.5 to 1.2 J/m² too high. Pairs that reacted in the laboratory or were disputed were left out, though some are allowed here, such as Co on TiC. The angle was not scored, and the height is unchecked. Those six are all on the rock salt structure. Two that were found later, Cu on Mo₂C and Ag on Ti₂SnC, were missed by 0.1 and 0.2 J/m². The second was calculated to wet fully, so its value is just twice silver's surface energy. The other structures are unchecked, as are films of Sb, Bi and compounds.", "properties": {"work of adhesion": {"bar": "missed, with an error in a change of 1.30 J/m² where at most 0.45 was allowed, on 4 independent changes where 8 were needed", "least_change_taken_as_resolved": "1.5 J/m²"}}}, "warnings": ["This face's ending names its highest atoms, or an ionic crystal's highest cation, which needn't make up its whole outer plane.", "The film is perfectly ordered, and none of its elements is let gather at a face. Its contact angle is only formal."], "work_of_adhesion_J_per_m2": 3.98, "work_to_part_J_per_m2": 3.98, "work_to_part_before_sides_relax_J_per_m2": 4.18, "work_to_part_by_PET_MAD_J_per_m2": 3.65, "given_back_as_sides_relax_J_per_m2": {"film": 0.15, "ceramic": 0.04}, "contact_angle_degrees": 7, "metal_surface_energy_J_per_m2": 2.0, "ceramic_surface_energy_mean_of_both_faces_J_per_m2": 2.76, "first_layer_above_highest_ceramic_atom_angstrom": 2.31, "first_layer_to_nearest_ceramic_atom": {"Al–S": {"least_angstrom": 6.37, "mean_angstrom": 6.41, "film_atoms": 4, "film_atoms_near_the_least": 4, "near_means_within_angstrom": 0.35}, "Al–Ti": {"least_angstrom": 2.76, "mean_angstrom": 2.8, "film_atoms": 4, "film_atoms_near_the_least": 4, "near_means_within_angstrom": 0.35}, "Al–C": {"least_angstrom": 3.43, "mean_angstrom": 3.59, "film_atoms": 4, "film_atoms_near_the_least": 3, "near_means_within_angstrom": 0.35}, "Ni–S": {"least_angstrom": 6.29, "mean_angstrom": 6.32, "film_atoms": 4, "film_atoms_near_the_least": 4, "near_means_within_angstrom": 0.35}, "Ni–Ti": {"least_angstrom": 2.46, "mean_angstrom": 2.52, "film_atoms": 4, "film_atoms_near_the_least": 4, "near_means_within_angstrom": 0.35}, "Ni–C": {"least_angstrom": 3.5, "mean_angstrom": 3.64, "film_atoms": 4, "film_atoms_near_the_least": 4, "near_means_within_angstrom": 0.35}}, "in_the_top_angstrom_of_a_cell_of_the_bare_face": "1 Ti", "area_angstrom2": 44.2, "film_principal_strains": [-0.0115, -0.0315], "angle_as_laid_between_film_shortest_in_plane_bond_and_face_shortest_repeat_degrees": 25.3, "k_mesh": [5, 3, 1], "crystals": ["Ti₂SC is indexed in P63/mmc, with a = 3.195 Å, c = 11.201 Å, as DFT relaxed it. It started from the Crystallography Open Database's entry 9008971, which PET-MAD relaxed first.", "NiAl is indexed in Pm-3m, with a = 2.857 Å, as DFT relaxed it. It started from the Crystallography Open Database's entry 9008802, which PET-MAD relaxed first."], "structure_relaxed_by_PET_MAD": {"cell_angstrom": [[-4.793, 2.767, 0.0], [-1.598, -8.302, 0.0], [0.0, 0.0, 28.981]], "elements": ["S", "S", "S", "S", "S", "Ti", "Ti", "Ti", "Ti", "Ti", "C", "C", "C", "C", "C", "Ti", "Ti", "Ti", "Ti", "Ti", "S", "S", "S", "S", "S", "Ti", "Ti", "Ti", "Ti", "Ti", "C", "C", "C", "C", "C", "Ti", "Ti", "Ti", "Ti", "Ti", "Al", "Al", "Al", "Al", "Ni", "Ni", "Ni", "Ni", "Al", "Al", "Al", "Al", "Ni", "Ni", "Ni", "Ni", "Al", "Al", "Al", "Al", "Ni", "Ni", "Ni", "Ni", "Al", "Al", "Al", "Al", "Ni", "Ni", "Ni", "Ni"], "positions_angstrom": [[-4.794, -4.612, 5.5], [-3.196, -1.845, 5.5], [-1.598, -4.612, 5.5], [-1.598, 0.922, 5.5], [-4.794, 0.922, 5.5], [-1.599, -6.457, 7.004], [-4.794, -0.922, 7.004], [-3.196, -3.69, 7.004], [-3.196, 1.845, 7.004], [-1.599, -0.922, 7.004], [-3.196, -5.534, 8.258], [-1.598, -2.767, 8.258], [-4.794, -2.767, 8.258], [-0.0, 0.0, 8.258], [-3.196, 0.0, 8.258], [-4.793, -4.612, 9.351], [-3.195, -1.845, 9.351], [-1.598, -4.612, 9.351], [-1.598, 0.922, 9.351], [-4.793, 0.922, 9.351], [-1.6, -6.458, 11.059], [-4.796, -0.924, 11.057], [-3.198, -3.691, 11.058], [-3.198, 1.844, 11.059], [-1.6, -0.924, 11.058], [-4.79, -4.613, 12.751], [-3.191, -1.85, 12.751], [-1.609, -4.606, 12.752], [-1.598, 0.916, 12.751], [-4.806, 0.925, 12.752], [-3.198, -5.519, 13.9], [-1.606, -2.766, 13.908], [-4.796, -2.775, 13.882], [-4.81, 2.757, 13.9], [-3.193, 0.001, 13.881], [-1.601, -6.451, 14.962], [-4.779, -0.935, 14.945], [-3.206, -3.664, 15.027], [-3.206, 1.838, 14.962], [-1.63, -0.934, 15.026], [-5.565, -5.078, 17.321], [-7.609, -8.522, 17.315], [-7.972, -3.711, 17.321], [-5.125, -9.956, 17.297], [-3.39, -4.103, 17.455], [-5.4, -7.538, 17.274], [-5.757, -2.624, 17.271], [-7.728, -6.082, 17.451], [-4.582, -3.351, 19.407], [-6.554, -6.83, 19.414], [-6.951, -1.984, 19.415], [-4.185, -8.199, 19.406], [-4.367, -5.779, 19.412], [-6.364, -9.243, 19.378], [-6.769, -4.404, 19.412], [-8.765, -7.858, 19.423], [-5.568, -5.091, 21.46], [-7.565, -8.55, 21.46], [-7.964, -3.707, 21.46], [-5.168, -9.934, 21.46], [-3.371, -4.053, 21.46], [-5.368, -7.512, 21.46], [-5.768, -2.67, 21.46], [-7.765, -6.129, 21.46], [-4.569, -3.361, 23.481], [-6.566, -6.821, 23.481], [-6.966, -1.978, 23.481], [-4.17, -8.204, 23.481], [-4.37, -5.783, 23.481], [-6.367, -9.242, 23.481], [-6.766, -4.399, 23.481], [-8.763, -7.858, 23.481]]}, "structure_relaxed_by_DFT": {"cell_angstrom": [[-4.793, 2.767, 0.0], [-1.598, -8.302, 0.0], [0.0, 0.0, 28.981]], "elements": ["S", "S", "S", "S", "S", "Ti", "Ti", "Ti", "Ti", "Ti", "C", "C", "C", "C", "C", "Ti", "Ti", "Ti", "Ti", "Ti", "S", "S", "S", "S", "S", "Ti", "Ti", "Ti", "Ti", "Ti", "C", "C", "C", "C", "C", "Ti", "Ti", "Ti", "Ti", "Ti", "Al", "Al", "Al", "Al", "Ni", "Ni", "Ni", "Ni", "Al", "Al", "Al", "Al", "Ni", "Ni", "Ni", "Ni", "Al", "Al", "Al", "Al", "Ni", "Ni", "Ni", "Ni", "Al", "Al", "Al", "Al", "Ni", "Ni", "Ni", "Ni"], "positions_angstrom": [[-4.794, -4.612, 5.5], [-3.196, -1.845, 5.5], [-1.598, -4.612, 5.5], [-1.598, 0.922, 5.5], [-4.794, 0.922, 5.5], [-1.599, -6.457, 7.004], [-4.794, -0.922, 7.004], [-3.196, -3.69, 7.004], [-3.196, 1.845, 7.004], [-1.599, -0.922, 7.004], [-3.196, -5.534, 8.258], [-1.598, -2.767, 8.258], [-4.794, -2.767, 8.258], [-0.0, 0.0, 8.258], [-3.196, 0.0, 8.258], [-4.793, -4.612, 9.351], [-3.195, -1.845, 9.351], [-1.598, -4.612, 9.351], [-1.598, 0.922, 9.351], [-4.793, 0.922, 9.351], [-1.599, -6.46, 11.055], [-4.795, -0.923, 11.051], [-3.199, -3.691, 11.052], [-3.195, 1.845, 11.054], [-1.6, -0.921, 11.052], [-4.784, -4.616, 12.744], [-3.188, -1.852, 12.73], [-1.61, -4.61, 12.736], [-1.592, 0.913, 12.744], [-4.803, 0.928, 12.736], [-3.197, -5.527, 13.881], [-1.597, -2.77, 13.87], [-4.8, -2.772, 13.852], [-4.803, 2.761, 13.881], [-3.197, 0.004, 13.852], [-1.594, -6.442, 14.944], [-4.782, -0.932, 14.905], [-3.199, -3.657, 14.979], [-3.208, 1.83, 14.944], [-1.631, -0.94, 14.98], [-5.561, -5.077, 17.308], [-7.611, -8.522, 17.276], [-7.973, -3.719, 17.307], [-5.121, -9.961, 17.249], [-3.395, -4.123, 17.385], [-5.411, -7.555, 17.215], [-5.753, -2.61, 17.213], [-7.716, -6.072, 17.384], [-4.577, -3.351, 19.339], [-6.554, -6.831, 19.349], [-6.95, -1.982, 19.349], [-4.182, -8.202, 19.339], [-4.367, -5.782, 19.376], [-6.363, -9.243, 19.326], [-6.766, -4.402, 19.377], [-8.764, -7.858, 19.364], [-5.566, -5.091, 21.405], [-7.563, -8.55, 21.405], [-7.963, -3.707, 21.405], [-5.167, -9.934, 21.405], [-3.369, -4.053, 21.405], [-5.366, -7.512, 21.405], [-5.766, -2.669, 21.405], [-7.763, -6.129, 21.405], [-4.568, -3.361, 23.425], [-6.565, -6.82, 23.425], [-6.964, -1.978, 23.425], [-4.168, -8.204, 23.425], [-4.368, -5.783, 23.425], [-6.365, -9.242, 23.425], [-6.764, -4.399, 23.425], [-8.762, -7.858, 23.425]]}, "run_times": ["search of a film's placings with PET-MAD (72 atoms): 47 s on 16 vCPUs (AMD EPYC).", "r²SCAN+rVV10 relaxation of a slab, 5 runs (32 to 72 atoms): 41 to 116 s each on 16 vCPUs (AMD EPYC, Intel Xeon)."]}